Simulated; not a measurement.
{"formula": "Ni2TiAl", "space_group": "Fm-3m", "property": "relaxed structure and ground state", "method": {"name": "r²SCANh", "program": "dft", "in_general": "The crystal is relaxed with density functional theory in a plane-wave PAW code, using r²SCANh, a hybrid of r²SCAN with a tenth of exact exchange, with spin. DFT starts from a learned potential's guess (PET-MAD or PET-OMat) where that lies near the starting structure, and from the starting structure too where the guess goes far. A few collinear magnetic orders are tried wherever a moment survives, and the relaxation keeps the starting symmetry unless such an order lowers it. All this is at 0 K, for perfectly ordered crystals, without zero-point energy, spin–orbit coupling, a Hubbard U or long-range dispersion forces. Here r²SCAN relaxes each crystal first and searches its magnetic orders. r²SCANh then relaxes it again on a coarser k-mesh, and its energy is corrected to the usual mesh by the change that r²SCAN shows between the two. That leaves an error of about 2 meV per atom in an insulator, and up to 20 in a metal. Where both functionals give a crystal no moments and a gap of over 0.15 eV, and r²SCAN shows that the coarser mesh displaces its structure, that is corrected in the same way.", "caveats": ["Elemental Ni's magnetic order and energy are in doubt, since its d orbitals have several states. In our tests in HSE06, a ferromagnet of lower symmetry lay 0.05 eV per atom below the cubic one that was compared."]}, "notes": ["r²SCANh began from r²SCAN's result, and ran on a coarser k-mesh. Its energy is corrected to the usual mesh by the change that r²SCAN shows between the two, which in a metal leaves it uncertain by 5 to 20 meV per atom.", "Elemental Ni's magnetic order and energy are in doubt, since its d orbitals have several states. In our tests in HSE06, a ferromagnet of lower symmetry lay 0.05 eV per atom below the cubic one that was compared."], "values": {"volume_Å3_per_atom": 12.4, "density_g_per_cm3": 6.44, "band_gap_eV": 0.0, "magnetic_order": "ferromagnetic", "net_spin_moment_μB_per_formula_unit": 0.61, "largest_atomic_spin_moment_μB": 0.21}, "structure": {"cell": {"a": 5.832}, "sites": [["Ni", "8c", 0.25, 0.25, 0.25], ["Ti", "4a", 0, 0, 0], ["Al", "4b", 0.5, 0.5, 0.5]], "relaxed_in": "r²SCANh", "starting_structure": "a calculated one from the Materials Project", "before_relaxation": {"space_group": "Fm-3m", "cell": {"a": 5.845}, "sites": [["Ni", "8c", 0.25, 0.25, 0.25], ["Ti", "4a", 0, 0, 0], ["Al", "4b", 0.5, 0.5, 0.5]]}}, "notes_on_the_results": {"notes": ["Relaxed Ni₂TiAl: space group Fm-3m, 4 atoms in the primitive cell, 12.40 Å³ per atom, 6.44 g/cm³", "Neighbours: Ni has 4 Ti at 2.53 Å, 4 Al at 2.53 Å and 6 Ni at 2.92 Å. Ti has 8 Ni at 2.53 Å and 6 Al at 2.92 Å. Al has 8 Ni at 2.53 Å and 6 Ti at 2.92 Å.", "Formation energy: −0.653 eV per atom, from ferromagnetic fcc Ni (space group Fm-3m), hcp Ti (space group P6_3/mmc) and fcc Al (space group Fm-3m).", "Magnetism: ferromagnetic, with a net moment of 0.61 μB per formula unit (μ₀M = 0.142 T). The moments within atomic spheres, whose radii are about 0.4 of each atom's shortest bond and so grow with it, are Ni 0.21, Ti 0.15 μB. r²SCAN gives smaller moments or none. These came from a start with parallel high spins in r²SCANh, which ended 6 meV per atom below its run from r²SCAN's state, before any atom moved. Opposed spins of that size weren't tried, so they may lie lower.", "r²SCAN had relaxed the crystal to 12.49 Å³ per atom.", "Band gap (r²SCANh): none, so it is a metal."]}, "run_times": {"this_calculation": ["r²SCAN single point, 22 runs: from 3 s (4 atoms, 9×9×9 k-mesh, spin-polarised, light settings) to 22 s (8 atoms, 2,048 k-points, spin-polarised) on 4 vCPUs, summing to 3.3 min.", "r²SCAN single point (8 atoms, 432 k-points, spin-polarised, light settings): 8 s on 16 vCPUs (Intel Xeon).", "r²SCAN relaxation, 3 runs (4 atoms, 5 steps): from 10 s (9×9×9 k-mesh, spin-polarised) to 12 s (16×16×16 k-mesh) on 4 vCPUs (Intel Xeon), summing to 34 s.", "r²SCANh single point, 3 runs (4 atoms, 432 k-points): from 12 s to 1.8 min (spin-polarised) on 16 vCPUs, summing to 3.0 min.", "r²SCANh relaxation, 2 runs (4 atoms, 432 k-points, 4 steps): 39 s and 6.0 min (spin-polarised) on 16 vCPUs.", "Together these used 2.8 vCPU-hours."]}}